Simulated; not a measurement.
{"formula": "LaY5S6", "space_group": "C2/m", "property": "electric field gradients and quadrupole couplings", "method": {"name": "r²SCAN", "program": "dft", "known_error": "In our tests on 74 crystals, 83 quadrupole couplings of various elements lay typically 10% from the measured ones, and within 25% four times in five, though small ones can be far off."}, "notes": ["The gradients are for atoms at rest. Vzz is the tensor's principal value of largest size. A coupling is the size of eQVzz/h, for the isotope's tabulated quadrupole moment Q (Stone, IAEA, INDC(NDS)-0833, 2021). A site's number counts its element's sites in the structure's order."], "values": {"sites": {"La": {"Vzz_1e21_V_per_m2": -0.79, "asymmetry": 0.13, "Vzz_axis": "towards a neighbouring S", "isotope": "139La", "quadrupole_coupling_size_MHz": 3.91, "highest_NQR_line_MHz": 0.837}, "Y1": {"Vzz_1e21_V_per_m2": -3.72, "asymmetry": 0.17}, "Y2": {"Vzz_1e21_V_per_m2": -0.32, "asymmetry": 0.6}, "Y3": {"Vzz_1e21_V_per_m2": 1.72, "asymmetry": 0.07}, "S1": {"Vzz_1e21_V_per_m2": -1.33, "asymmetry": 0.36, "isotope": "33S", "quadrupole_coupling_size_MHz": 2.23, "highest_NQR_line_MHz": 1.14}, "S2": {"Vzz_1e21_V_per_m2": -1.37, "asymmetry": 0.23, "isotope": "33S", "quadrupole_coupling_size_MHz": 2.31, "highest_NQR_line_MHz": 1.16}}}, "structure": {"cell": {"a": 6.844, "b": 11.863, "c": 6.841, "beta": 109.5}, "sites": [["La", "2a", 0, 0, 0], ["Y", "2d", 0, 0.5, 0.5], ["Y", "4g", 0, 0.3338, 0], ["Y", "4h", 0, 0.1623, 0.5], ["S", "4i", 0.2599, 0, 0.7456], ["S", "8j", 0.2418, 0.3273, 0.7423]], "relaxed_in": "r²SCAN", "starting_structure": "a calculated one from the Alexandria database"}, "ground_state": {"method": "r²SCAN", "program": "dft", "energy_above_hull_meV_per_atom": 11, "magnetic_order": "none"}, "notes_on_the_results": {"notes": ["At Y1, Y2, Y3, S1 and S2, a coarser mesh of k-points may change the gradient by up to a quarter, or by 0.04 × 10²¹ V/m² where it is small."]}, "run_times": {"this_property": ["r²SCAN single point with electric field gradients, 2 runs (12 atoms): 11 s (360 k-points) and 19 s (768 k-points) on 16 vCPUs (AMD EPYC)."]}}